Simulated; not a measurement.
{"formula": "LiH2PO2", "space_group": "C2/m", "property": "band gap under pressure", "method": {"name": "r²SCAN+rVV10, from cells of slightly less and more volume with the shape and atoms relaxed, at 0 K", "program": "dft", "known_error": "In our tests of r²SCAN on nine mostly stiff crystals without moments, the gap's dE/d ln V was on average 1.0 eV from the measured one and its dE/dP 7 meV per GPa, though a soft crystal's error per GPa can be many times that."}, "notes": ["Its molecules, chains or layers are only weakly bound to one another, so the modulus, and any slope per GPa, is rough.", "The remaining notes are on the crystal's structure and ground state.", "The gap in r²SCAN+rVV10 is typically 20 to 30% too narrow, by our tests."], "caution": "Some of these results are doubtful; see the notes after them.", "values": {"gap_slope_with_pressure_meV_per_GPa": -57.0, "gap_slope_with_log_volume_eV": 0.67, "least_direct_gap_slope_with_log_volume_eV": null, "hydrostatic_bulk_modulus_GPa": 11.8}, "structure": {"cell": {"a": 9.424, "b": 5.246, "c": 6.294, "beta": 110.16}, "sites": [["Li", "4g", 0, 0.2502, 0], ["H", "8j", 0.1462, 0.2115, 0.5696], ["P", "4i", 0.1872, 0, 0.7172], ["O", "4i", 0.0892, 0, 0.8628], ["O", "4i", 0.3567, 0, 0.8311]], "relaxed_in": "r²SCAN+rVV10", "starting_structure": "a measured one from the Crystallography Open Database"}, "ground_state": {"method": "r²SCAN+rVV10", "program": "dft", "energy_above_hull_meV_per_atom": 55, "band_gap_eV": 5.63, "magnetic_order": "none"}, "notes_on_the_results": {"notes": ["With 2% less and more volume (steps of 0.02 in ln V), and the shape and atoms relaxed, the pressure changes by +0.26 and −0.21 GPa, which is a bulk modulus of 11.8 GPa. Each 1% of volume changes a by 0.04%, b by 0.23% and c by 0.68%, and the angles too.", "The r²SCAN+rVV10 gap changes by −14 meV when squeezed and by +13 meV when stretched, so dE/d ln V is 0.67 eV and dE/dP is −57.0 meV per GPa.", "The least direct gap changes by −52 meV when squeezed and by +19 meV when stretched. Those make no single slope. The squeezed side alone gives a dE/d ln V of 2.58 eV and the stretched side 0.94, and neither counts as a result.", "Its elastic constants didn't settle whether the structure is mechanically stable, and these results are for it with its symmetry kept.", "A slope of under 1 eV in the volume is within the method's error, so even its sign is unsure.", "The remaining notes are on the crystal's structure and ground state.", "Its volume ends 5% smaller than in the measured structure from which it began. The calculation leaves out thermal and zero-point expansion."]}, "run_times": {"this_property": ["r²SCAN+rVV10 relaxation in a fixed cell, 9 runs (12 atoms, 280 k-points): from 8 s (1 step) to 23 s (7 steps) on 16 vCPUs (AMD EPYC), summing to 1.9 min.", "r²SCAN+rVV10 single point with band energies (12 atoms, 72 k-points, bands at 64 k-points): 9 s on 4 vCPUs (AMD EPYC).", "r²SCAN+rVV10 single point with band energies, 2 runs (12 atoms, 72 k-points, bands at 77 k-points): 6 to 7 s each on 16 vCPUs (AMD EPYC).", "Together these used 34 vCPU-minutes."]}}